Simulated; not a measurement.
{"formula": "CaCuZnGa2", "space_group": "I-4m2", "property": "orbital make-up of the electronic states", "method": {"name": "r²SCAN, with Löwdin's projections of the states", "program": "our DFT code", "known_error": "In our tests on 61 crystals, our DFT code and VASP agreed within 0.05 eV on a centre and 1 point on a share nine times in ten, but another choice of orbitals often changes a share by 10 to 60% of itself, and typically moves a centre by 0.1 eV, or by 0.3 for an early metal's d and 0.7 for a metal's p."}, "notes": ["Our DFT code projects the states on free atoms' orbitals, made orthogonal by Löwdin's method, and our own script averages over energy, so counts and shares are approximate.", "A shell's centre is the mean energy of the middle 80% of its filled states, over all its element's atoms, and its marks are the means around their 10% and 90% points. Its count includes its share of the bonds, so a formally empty shell has one too.", "In our tests against measurement (in arXiv:1505.05245 and arXiv:2007.11150), r²SCAN put the d states of Zn and Cd 1.6 to 3.2 eV too high.", "Energies are from the Fermi level, and states are counted down to −12 eV, or −17 for Zn 3d, Ga 4s and Ga 4p. A shell may have gaps between its marks, so its centre is a mean and needn't be a level. Weight in a distant band can pull a mark far out, and the centre too.", "Densities of states are of both spins, and are converged to about 5%, except beside narrow peaks and in dips. Those at the Fermi level are averaged over about 0.1 eV, so beside a steep edge they take in its tail.", "The rest of the states lies in shells that aren't named, such as most elements' outer s, or in no orbital, as between the atoms. Most metals' empty p shells aren't projected on, so their neighbours' counts and shares take in part of that weight.", "The empty d shell of Ca is projected on for the shares, and not for the counts.", "The d shell of Ca is wide enough to take in part of the neighbours' states, so its weight at the Fermi level can be too high."], "values": {"filled_shells": {"Cu 3d": {"electrons_per_atom": 9.7, "centre_eV": -3.14, "lower_mark_eV": -3.7, "upper_mark_eV": -2.3}, "Zn 3d": {"electrons_per_atom": 9.9, "centre_eV": -7.54, "lower_mark_eV": -7.9, "upper_mark_eV": -7.2}, "Ga 4s": {"electrons_per_atom": 1.4, "centre_eV": -6.53, "lower_mark_eV": -9.0, "upper_mark_eV": -1.8}, "Ga 4p": {"electrons_per_atom": 3.0, "centre_eV": -2.57, "lower_mark_eV": -6.5, "upper_mark_eV": -0.4}}, "states_at_the_fermi_level_per_eV_per_atom": 0.39, "mean_states_per_eV_per_atom_in_ranges_from_the_fermi_level": {"−1.5 to 0 eV": 0.44, "−0.3 to 0 eV": 0.41, "0 to 0.3 eV": 0.37, "0 to 1.5 eV": 0.29}, "shares_at_the_fermi_level_percent": {"Ga 4p": 56, "Ca 3d": 21, "Cu 3d": 7, "Ga 4s": 5, "Zn 3d": 1, "the rest": 11}, "states_at_the_fermi_level_per_eV_per_atom_of_its_element": {"Ca 3d": 0.41, "Cu 3d": 0.13, "Zn 3d": 0.017, "Ga 4s": 0.05, "Ga 4p": 0.55}}, "structure": {"cell": {"a": 4.2, "c": 10.3}, "sites": [["Ca", "2a", 0, 0, 0], ["Cu", "2c", 0, 0.5, 0.25], ["Zn", "2d", 0, 0.5, 0.75], ["Ga", "4e", 0, 0, 0.3782]], "relaxed_in": "r²SCAN", "starting_structure": "a calculated one from the Alexandria database"}, "ground_state": {"method": "r²SCAN", "program": "our DFT code", "energy_above_hull_meV_per_atom": 41, "magnetic_order": "none"}, "notes_on_the_results": {"notes": ["Within 1.5 eV of the Fermi level the density of states, per eV and atom and averaged over about 0.1 eV, is highest (0.50) at −0.65 eV. Within 1.5 eV of the Fermi level it is lowest (0.21) at the upper end of that range."]}, "run_times": {"this_property": ["Our DFT code, r²SCAN single point with density of states, 2 runs (5 atoms, 9×9×9 k-mesh, 17×17×17 k-mesh for the density of states): 33 to 58 s each on 4 vCPUs (AMD EPYC).", "Of these, the runs added for the analysis of the shells (methods run: r²SCAN) used 3.9 vCPU-minutes.", "Of these, the runs added for the analysis of the Fermi level (methods run: r²SCAN) used 2.2 vCPU-minutes.", "A calculation may also rest on runs that weren't added for it."]}}